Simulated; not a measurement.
{"formula": "MgZrPd2Sb2", "space_group": "I-42d", "property": "refractive index and optical absorption", "method": {"name": "r²SCAN by independent particles, moved to HSE06's gap, without excitons, local fields, phonons or spin–orbit coupling", "program": "dft", "known_error": "In our tests on 54 crystals with direct gaps over 1.2 eV, it missed the refractive index measured below the gap by 3% on average, while Abbe numbers were about a quarter too high, and absorption near the edge was often only half the measured."}, "notes": ["If p, d or f levels of Sb form a band edge, spin–orbit coupling mixes them, which can brighten a weak or forbidden transition, though not one that parity forbids.", "The onsets share the error of HSE06's gap. In our tests on nine compounds of Pd, Pt or Ir without moments, none an oxide, fluoride or chloride, HSE06 missed the measured gap by 0.3 eV on average, either way."], "caution": "The crystal's structure or ground state is in some doubt; see the notes after the results.", "structure": {"cell": {"a": 6.329, "c": 12.722}, "sites": [["Mg", "4a", 0, 0, 0], ["Zr", "4b", 0, 0, 0.5], ["Pd", "8d", 0.2576, 0.25, 0.125], ["Sb", "8c", 0, 0, 0.2469]], "relaxed_in": "r²SCAN", "starting_structure": "a calculated one from the Open Quantum Materials Database"}, "values": {"refractive_index_at_long_wavelengths": 4.28, "electronic_permittivity": 18.3, "refractive_index_at_589_nm": 4.46, "refractive_index_at_589_nm_by_polarisation": {"across c": 4.52, "along c": 4.35}, "birefringence_at_long_wavelengths": 0.001, "birefringence_at_589_nm": 0.174, "abbe_number": null, "onset_of_direct_absorption_at_1_per_μm_eV": 0.99, "onset_above_band_gap_eV": 0.48, "onset_of_direct_absorption_at_10_per_μm_eV": 1.22, "direct_absorption_at_589_nm_per_μm": 40, "efficiency_of_an_ideal_solar_cell_0.5_μm_thick_by_direct_absorption_percent": 11.1}, "ground_state": {"method": "r²SCAN", "program": "dft", "energy_above_hull_meV_per_atom": 0, "magnetic_order": "none"}, "notes_on_the_results": {"notes": ["Every transition is moved up by 0.14 eV, which makes the least direct gap 0.53 eV, as in HSE06. The band gap in HSE06 is 0.51 eV, and without phonons nothing is absorbed between the two.", "The transition across r²SCAN's least direct gap, at Γ, is forbidden or nearly so: its Kane energy 2|p|²/m is under 0.01 eV. The first transition at that point whose mean Kane energy is 1 eV or more lies 0.48 eV higher.", "Direct absorption that is under 1 per μm, but can still matter in a thick piece, begins at the least direct gap of 0.53 eV.", "The polarisations' onsets lie close together: their spread, from where one reaches 1 per μm to where all do, is 0.03 eV.", "Up to 8 eV, the mean ε₂, smoothed, has peaks of 17 at 2.3 eV, 18 at 3.0 eV and 17 at 3.7 eV.", "Light of 589 nm lies above the direct gap, so the index there is the real part of a complex one, which we haven't tested and which can change fast with the wavelength. The mean index doesn't rise from 656 nm to 486, where it is 4.56 and 3.86, so it has no Abbe number.", "Sunlight (AM1.5G) offers 66.4 mA/cm² above the band gap of 0.51 eV, of which a film 500 nm thick on a mirror, with no reflection at its front, absorbs 49.2. With only the radiative loss of a perfect absorber with that gap, a film's efficiency would be 11.1%.", "The remaining notes are on the crystal's structure and ground state.", "Without spin–orbit coupling, a narrow gap in r²SCAN of a compound of Sb, Te, Hg or Tl can be too wide as well as too narrow."]}, "run_times": {"this_property": ["HSE06 single point with band energies (12 atoms, 75 k-points, bands at 4 k-points): 53 s on 16 vCPUs (AMD EPYC).", "r²SCAN single point with independent-particle optics, 2 runs (12 atoms, 147 k-points): 38 s (1 k-point for the optics, 46 empty bands) and 8.6 min (79 empty bands) on 4 vCPUs (AMD EPYC).", "Together these used 51 vCPU-minutes."]}}